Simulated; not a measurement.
{"material": "amorphous SiO₂/largely crystalline HfO₂ with an oxide layer of 75% Ag and 25% B", "family": "dipole layers between amorphous silica and largely crystalline hafnia", "design": {"dopant": "B", "codopant": "Ag", "share": 75}, "added_cations_1e14_per_cm2": {"Ag": 5.44, "B": 1.81}, "method": "Learned potentials made this structure. NEP89 quenched the two films, and PET-MAD relaxed them, and then, with every mass set to 25 u, melted the middle of the stack at 5000 K, held it at 3200 K for 4.5 ps, cooled it to 1400 K in 9 ps and then to 100 K, and relaxed it. r²SCAN at 500 eV (PAW, Γ point, dipole correction) then relaxed it for up to 12 steps, towards 0.12 eV/Å. Atoms tagged 0 stayed where the potentials put them, and those tagged 2 moved as one body. The undoped stacks' and crystalline oxides' values were calculated beforehand in the DFT code, with the same PAW files. A threshold shift is the vacuum step of a blank, which is the same stack with a layer of HfO₂, less this stack's.", "check_against_measurements": "This method missed its check: for six elements, differences between mean shifts were 0.32 V off, where 0.25 was allowed and predicting no change gives 0.44. That supports a large change's direction, and not its size. The other quantities are unchecked. No measured shift was compared for Ag. No measured shift was compared for B.", "limits": "There is no silicon channel, gate metal or fixed charge, and the layer was put at the interface by hand. The potentials have no explicit long-range electrostatics. PET-MAD's energies favour large dipoles more than r²SCAN's do, so it probably exaggerates differences between layers. The slab's free faces can set its gap. The melt's height is fixed by an assumed volume for each oxide, which the added thickness mostly repeats.", "note": "This is one small glass. Its step scatters from glass to glass by 0.6 to 1.2 V, depending on the layer, so only the mean of many is a prediction. A state's shares are as the DFT code divides it among the atoms, and another division would give other shares.", "zero_of_the_shifts": "The blank only adds HfO₂ to HfO₂, which should shift nothing, yet its vacuum step lies 0.26 ± 0.05 V from that of the stack with no layer, for an unknown cause. So the zero of these shifts is unsure by about that much, and those from the blank were mostly more negative than the measured ones.", "threshold_shift_of_all_cells_V": {"mean": -0.777, "standard_error": 0.094, "cells": 124, "mean_from_the_stack_with_no_layer": -0.51}, "r2SCAN": {"vacuum_step_hafnia_less_silica_eV": -0.111, "slab_gap_eV": 1.575, "highest_filled_state_shares": {"O": 0.44, "Si": 0.01, "Hf": 0.02, "Ag": 0.52, "B": 0.01}, "lowest_empty_state_shares": {"O": 0.31, "Si": 0.02, "Hf": 0.02, "Ag": 0.65, "B": 0.0}, "threshold_shift_V": -0.916, "largest_force_left_eV_per_angstrom": 0.104, "dopants": {"Ag": {"effective_coordination_number": 2.7, "oxygen_bond_angstrom": 2.293, "share_of_its_oxygens_on_Si": 0.27, "share_of_its_oxygens_on_Hf": 0.8}, "B": {"effective_coordination_number": 2.93, "oxygen_bond_angstrom": 1.374, "share_of_its_oxygens_on_Si": 0.0, "share_of_its_oxygens_on_Hf": 1.0}}, "Si_O_Si_bridges": 46, "oxygens_on_one_Si": 4, "O_O_bonds": 0}, "structure_from_the_learned_potentials": {"cell_angstrom": [10.5, 10.5, 29.0], "elements": "O Si O Si O O O O O O Si O Si O O O O Si O Si O O O Si O O Si O O O O Si Si Si O O Si O Si O O O O O O O Si Si Si O Si O Si Si O Si O O O O Si O Si Si O O O O O O Si O O Hf O O O O O O O Hf O O Hf O O Hf Hf Hf Hf O O O O O Hf O O O O O Hf O Hf Hf Hf O Hf O Hf Hf O O O Hf O Hf Hf O O O O Hf O O O O O O Hf O O Hf O O Hf O O Hf Hf O O O Ag O B O Ag Ag Ag O O O B O Ag Ag", "tags": "10001100010110110101101110011001111100011100111000100111100001000000010011211212221112221112221121211221212112211211211221221222211222112112221111111111111111", "positions_angstrom": [[0.882, 2.563, 10.781], [8.499, 0.38, 6.707], [6.005, 5.307, 8.299], [9.253, 5.872, 7.242], [6.769, 2.241, 12.366], [6.871, 3.827, 10.321], [2.183, 1.842, 8.488], [8.112, 10.235, 8.15], [0.698, 2.908, 6.567], [6.166, 9.064, 9.632], [9.8, 2.844, 7.415], [9.559, 5.796, 10.88], [0.976, 1.51, 9.564], [5.594, 0.103, 7.681], [2.754, 3.734, 12.303], [9.033, 1.447, 11.5], [1.512, 9.627, 8.156], [6.57, 8.69, 11.143], [10.091, 1.973, 8.751], [9.248, 7.203, 10.142], [4.315, 4.163, 10.017], [7.318, 10.379, 5.695], [6.828, 1.063, 9.97], [3.88, 4.586, 11.548], [7.102, 10.013, 11.974], [7.854, 5.862, 6.41], [1.434, 7.113, 6.393], [0.226, 9.614, 12.846], [3.145, 8.281, 9.974], [1.994, 0.681, 6.127], [9.397, 4.352, 7.781], [0.942, 9.259, 11.44], [10.488, 0.244, 14.039], [10.307, 2.365, 11.96], [9.843, 6.27, 13.514], [5.152, 8.131, 11.778], [5.011, 2.874, 6.492], [5.503, 6.865, 6.192], [4.252, 7.87, 6.2], [7.87, 7.713, 10.93], [2.314, 8.552, 12.164], [1.121, 0.09, 10.473], [9.069, 6.907, 8.506], [4.816, 9.271, 5.484], [10.493, 8.227, 10.556], [3.396, 6.173, 11.621], [6.668, 3.822, 11.955], [2.5, 8.381, 8.548], [2.096, 2.129, 6.883], [8.59, 2.023, 6.685], [3.58, 7.772, 11.431], [5.71, 4.23, 5.911], [5.738, 3.947, 9.176], [9.287, 5.24, 12.384], [7.732, 4.842, 12.609], [7.446, 1.052, 11.482], [10.038, 3.828, 12.54], [1.685, 7.072, 8.012], [0.053, 6.23, 6.274], [9.991, 10.393, 6.401], [1.025, 9.971, 6.626], [5.255, 4.428, 12.403], [6.66, 10.376, 8.862], [6.28, 5.552, 6.698], [3.852, 8.416, 7.667], [5.303, 1.534, 5.61], [3.381, 3.003, 6.458], [5.571, 2.79, 8.037], [1.128, 8.597, 5.798], [0.503, 1.6, 13.209], [5.718, 0.02, 6.058], [2.946, 6.941, 5.707], [5.203, 6.727, 15.358], [4.902, 9.147, 18.343], [6.428, 9.191, 21.696], [4.664, 8.982, 16.15], [3.719, 1.638, 14.808], [6.425, 3.944, 21.698], [0.906, 0.397, 15.349], [8.178, 3.618, 23.508], [8.178, 8.87, 23.509], [4.676, 5.059, 21.991], [9.717, 0.486, 17.423], [9.752, 5.606, 17.696], [10.177, 6.548, 19.37], [9.926, 9.193, 21.693], [1.184, 1.176, 23.456], [8.176, 10.307, 21.983], [9.694, 10.223, 19.156], [2.59, 3.108, 18.95], [6.286, 6.476, 19.389], [9.93, 1.218, 21.502], [4.678, 1.176, 23.455], [2.924, 3.946, 21.698], [6.467, 5.319, 17.661], [3.284, 4.709, 14.931], [4.678, 10.306, 21.984], [1.153, 10.083, 19.773], [1.175, 3.616, 23.516], [6.628, 8.068, 18.234], [5.921, 0.466, 17.524], [6.427, 6.469, 21.506], [2.926, 7.722, 23.088], [7.915, 0.061, 19.867], [2.926, 2.469, 23.083], [3.105, 6.356, 19.302], [9.927, 2.472, 23.084], [1.335, 5.258, 19.844], [0.324, 2.09, 16.82], [1.172, 8.869, 23.51], [1.177, 5.057, 21.991], [8.162, 4.239, 17.956], [8.222, 5.59, 19.766], [2.929, 1.222, 21.496], [4.934, 10.378, 19.898], [4.484, 1.723, 16.684], [4.672, 3.616, 23.512], [4.574, 5.09, 16.424], [2.489, 3.039, 14.202], [9.93, 3.941, 21.697], [8.17, 1.179, 23.453], [1.553, 7.778, 19.215], [1.183, 6.429, 23.46], [1.175, 10.309, 21.983], [9.076, 3.114, 16.628], [2.931, 6.472, 21.504], [2.925, 9.197, 21.701], [9.926, 6.468, 21.506], [8.178, 6.428, 23.461], [4.023, 7.028, 17.344], [6.27, 1.403, 19.429], [6.425, 1.219, 21.497], [4.678, 8.866, 23.509], [6.428, 7.72, 23.088], [4.515, 2.349, 18.814], [0.678, 2.669, 18.709], [9.927, 7.724, 23.085], [4.704, 5.182, 19.894], [5.44, 3.318, 16.258], [6.425, 2.471, 23.081], [8.179, 5.058, 21.988], [4.677, 6.426, 23.465], [3.078, 4.739, 17.896], [2.552, 2.085, 17.2], [7.664, 0.139, 16.174], [8.948, 10.422, 14.412], [1.898, 9.138, 19.069], [4.593, 7.703, 19.748], [10.031, 5.289, 15.533], [2.74, 9.847, 15.648], [9.013, 8.23, 14.087], [9.487, 8.31, 18.79], [7.575, 2.837, 19.136], [0.904, 3.328, 15.296], [4.638, 7.624, 16.183], [2.868, 9.496, 18.225], [1.736, 6.054, 13.823], [8.259, 7.616, 16.759]]}, "structure_after_r2SCAN": {"cell_angstrom": [10.5, 10.5, 29.0], "elements": "O Si O Si O O O O O O Si O Si O O O O Si O Si O O O Si O O Si O O O O Si Si Si O O Si O Si O O O O O O O Si Si Si O Si O Si Si O Si O O O O Si O Si Si O O O O O O Si O O Hf O O O O O O O Hf O O Hf O O Hf Hf Hf Hf O O O O O Hf O O O O O Hf O Hf Hf Hf O Hf O Hf Hf O O O Hf O Hf Hf O O O O Hf O O O O O O Hf O O Hf O O Hf O O Hf Hf O O O Ag O B O Ag Ag Ag O O O B O Ag Ag", "tags": "10001100010110110101101110011001111100011100111000100111100001000000010011211212221112221112221121211221212112211211211221221222211222112112221111111111111111", "positions_angstrom": [[0.879, 2.572, 10.762], [8.499, 0.38, 6.707], [6.005, 5.307, 8.299], [9.253, 5.872, 7.242], [6.764, 2.248, 12.361], [6.871, 3.826, 10.316], [2.183, 1.842, 8.488], [8.112, 10.235, 8.15], [0.698, 2.908, 6.567], [6.178, 9.053, 9.615], [9.8, 2.844, 7.415], [9.549, 5.784, 10.849], [0.975, 1.507, 9.564], [5.594, 0.103, 7.681], [2.739, 3.727, 12.249], [9.017, 1.458, 11.454], [1.512, 9.627, 8.156], [6.562, 8.692, 11.136], [10.091, 1.973, 8.751], [9.238, 7.202, 10.14], [4.314, 4.161, 9.996], [7.318, 10.379, 5.695], [6.806, 1.064, 9.963], [3.869, 4.588, 11.525], [7.095, 10.018, 11.954], [7.854, 5.862, 6.41], [1.434, 7.113, 6.393], [0.196, 9.598, 12.83], [3.144, 8.289, 9.968], [1.994, 0.681, 6.127], [9.397, 4.352, 7.781], [0.924, 9.255, 11.433], [10.435, 0.252, 13.99], [10.288, 2.373, 11.925], [9.844, 6.306, 13.443], [5.137, 8.15, 11.764], [5.011, 2.874, 6.492], [5.503, 6.865, 6.192], [4.252, 7.87, 6.2], [7.863, 7.709, 10.926], [2.292, 8.542, 12.146], [1.118, 0.087, 10.466], [9.069, 6.907, 8.506], [4.816, 9.271, 5.484], [10.48, 8.23, 10.536], [3.402, 6.175, 11.58], [6.661, 3.83, 11.95], [2.5, 8.381, 8.548], [2.096, 2.129, 6.883], [8.59, 2.023, 6.685], [3.568, 7.772, 11.426], [5.71, 4.23, 5.911], [5.738, 3.947, 9.176], [9.278, 5.247, 12.358], [7.722, 4.858, 12.596], [7.433, 1.058, 11.473], [10.019, 3.832, 12.505], [1.685, 7.072, 8.012], [0.053, 6.23, 6.274], [9.991, 10.393, 6.401], [1.025, 9.971, 6.626], [5.242, 4.429, 12.381], [6.66, 10.376, 8.862], [6.28, 5.552, 6.698], [3.852, 8.416, 7.667], [5.303, 1.534, 5.61], [3.381, 3.003, 6.458], [5.571, 2.79, 8.037], [1.128, 8.597, 5.798], [0.484, 1.59, 13.157], [5.718, 0.02, 6.058], [2.946, 6.941, 5.707], [5.112, 6.747, 15.26], [4.806, 9.185, 18.254], [6.329, 9.239, 21.608], [4.605, 9.014, 16.042], [3.639, 1.64, 14.73], [6.327, 3.993, 21.609], [0.822, 0.399, 15.316], [8.08, 3.666, 23.42], [8.079, 8.918, 23.421], [4.577, 5.107, 21.903], [9.611, 0.555, 17.349], [9.635, 5.718, 17.619], [10.095, 6.636, 19.299], [9.828, 9.241, 21.605], [1.086, 1.224, 23.368], [8.078, 10.356, 21.895], [9.615, 10.339, 19.101], [2.524, 3.148, 18.856], [6.18, 6.518, 19.315], [9.831, 1.266, 21.414], [4.58, 1.224, 23.367], [2.825, 3.994, 21.61], [6.362, 5.355, 17.583], [3.215, 4.715, 14.861], [4.579, 10.354, 21.896], [1.078, 10.133, 19.68], [1.076, 3.664, 23.428], [6.534, 8.105, 18.163], [5.856, 0.5, 17.43], [6.328, 6.517, 21.418], [2.828, 7.77, 23.0], [7.811, 0.103, 19.775], [2.828, 2.518, 22.995], [3.002, 6.404, 19.216], [9.828, 2.52, 22.996], [1.235, 5.322, 19.75], [0.232, 2.147, 16.754], [1.074, 8.918, 23.422], [1.078, 5.105, 21.902], [8.063, 4.303, 17.9], [8.129, 5.634, 19.683], [2.831, 1.271, 21.408], [4.847, 10.421, 19.803], [4.408, 1.756, 16.606], [4.574, 3.664, 23.424], [4.513, 5.125, 16.363], [2.418, 3.045, 14.144], [9.831, 3.99, 21.609], [8.071, 1.228, 23.365], [1.467, 7.837, 19.097], [1.084, 6.477, 23.372], [1.077, 10.357, 21.894], [9.016, 3.212, 16.572], [2.833, 6.52, 21.415], [2.827, 9.245, 21.613], [9.828, 6.516, 21.418], [8.08, 6.476, 23.373], [3.949, 7.078, 17.257], [6.196, 1.431, 19.346], [6.326, 1.267, 21.409], [4.579, 8.914, 23.421], [6.329, 7.768, 23.0], [4.433, 2.382, 18.712], [0.604, 2.69, 18.641], [9.828, 7.773, 22.997], [4.602, 5.229, 19.805], [5.36, 3.342, 16.159], [6.326, 2.519, 22.993], [8.08, 5.106, 21.9], [4.578, 6.474, 23.377], [3.0, 4.79, 17.807], [2.472, 2.151, 17.097], [7.576, 0.146, 16.054], [8.872, 10.498, 14.302], [1.81, 9.195, 18.963], [4.488, 7.748, 19.658], [9.949, 5.391, 15.496], [2.675, 9.848, 15.504], [8.941, 8.251, 14.092], [9.419, 8.415, 18.753], [7.494, 2.88, 19.056], [0.82, 3.363, 15.207], [4.563, 7.657, 16.086], [2.78, 9.557, 18.115], [1.7, 6.071, 13.912], [8.223, 7.788, 16.745]]}, "run_times": ["melt and quench of 2 cells with the learned potential PET-MAD, 64 runs (158 atoms): 3,214 to 6,331 s each on 4 vCPUs (AMD EPYC, Intel Xeon).", "r²SCAN relaxation, 126 runs (158 atoms): 135 to 856 s each on 16 vCPUs (AMD EPYC, Intel Xeon).", "HSE06 single point, 4 runs (158 atoms): 378 to 540 s each on 16 vCPUs (AMD EPYC)."]}